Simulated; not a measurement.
{"formula": "Cr2Pd6Cu", "space_group": "Fmmm", "property": "Bader charges", "method": {"name": "r²SCAN, with Bader's analysis of the density", "program": "our DFT code", "known_error": "In our tests on over 100 crystals, our DFT code's and VASP's mean charges of an element differed by 0.01 e in the median, and by about 0.3 e at most, in perchlorates, where our DFT code's match a calculation with all the electrons."}, "notes": ["Sites are numbered by element in the order of the structure's list, and are given only where an element's atoms differ by 0.05 e or more.", "A Bader charge is not an oxidation state: in a salt it's usually smaller, and in an alloy it also counts how the atoms share the space.", "Our own script averages the atoms' charges, and gives any maximum of the density on a bond between two like atoms of a non-metal or metalloid to those atoms.", "Electrons between the atoms, as in an electride, count as an atom's unless the density has a maximum there.", "The remaining notes are on the crystal's structure and ground state.", "r²SCAN puts the magnetic metals Cr, Fe and Co too low in energy beside many of their compounds, so one that has been made can seem unstable, most of all where that element is among its competing phases.", "r²SCAN can give a metal moments that are too large, or that the real one lacks, and can choose the wrong order."], "values": {"mean_charges_e": {"Cr": 0.96, "Pd": -0.34, "Cu": 0.12}, "charges_of_unlike_sites_e": {"Pd1": -0.3, "Pd2": -0.36}, "mean_basin_volumes_Å3": {"Cr": 10.5, "Pd": 16.1, "Cu": 11.5}}, "structure": {"cell": {"a": 3.918, "b": 11.21, "c": 11.745}, "sites": [["Cr", "8i", 0, 0, 0.3357], ["Pd", "8h", 0, 0.3403, 0], ["Pd", "16m", 0, 0.1596, 0.1662], ["Cu", "4a", 0, 0, 0]], "relaxed_in": "r²SCAN", "starting_structure": "a calculated one from the Alexandria database"}, "ground_state": {"method": "r²SCAN", "program": "our DFT code", "energy_above_hull_meV_per_atom": 10, "magnetic_order": "antiferromagnetic"}, "run_times": {"this_property": ["Our DFT code, r²SCAN single point with Bader charges (18 atoms, 324 k-points, spin-polarised): 45 s on 16 vCPUs (AMD EPYC)."]}}